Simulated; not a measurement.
{"formula": "Ba2MgBi2", "space_group": "Cmc2_1", "property": "relaxed structure and formation energy", "method": {"name": "r²SCAN+rVV10", "program": "our DFT code", "known_error": "On compounds with a large volume per atom in our tests, it missed measured formation enthalpies by 0.06 eV per atom and volumes by 1.7% on average. Its competing phases and elements may have used one too. Put on one zero, their energies agreed within 0.13 meV per atom in nine of ten, but about one magnetic run in fifty ended in another state."}, "notes": ["A learned potential took the relaxation's first steps, and DFT finished it. No distortion of lower symmetry was looked for, except any that an order of spins or orbitals brings, so the crystal may be unstable against one.", "The values with spin–orbit coupling rest on a further run, with no atom moved. All the others leave it out. In our tests on six compounds, our DFT code and VASP differed by 0.01 eV per atom on average in the coupling's effect on the formation energy.", "The hull is built from a list of measured and predicted phases of these elements, in the same method. Most of those were relaxed by a learned potential and then loosely by DFT, which in a few left the potential's cell as it was.", "Without spin–orbit coupling, which lowers free atoms of Tl, Pb, Bi and Po, the cohesive energy is too high.", "A label such as Ba1 counts that element's sites, in the structure's order.", "The formation energy is relative to bcc Ba, hcp Mg and rhombohedral Bi.", "Its two gaps alone don't show whether spin–orbit coupling has inverted the bands.", "Without spin–orbit coupling, the gap in r²SCAN+rVV10 of a compound of Pb, Bi or Po can be far wider than the real one, as it is in PbTe and Bi₂Te₃.", "With spin–orbit coupling a gap in r²SCAN+rVV10 is usually too narrow, unless the bands are inverted, so it needn't be nearer the real one than the gap without."], "values": {"formation_energy_eV_per_atom": -1.022, "energy_above_hull_meV_per_atom": 0, "cohesive_energy_eV_per_atom": 3.29, "band_gap_eV": 0.85, "gap_is_direct": true, "least_direct_gap_eV": 0.85, "density_g_per_cm3": 5.98, "volume_Å3_per_atom": 39.8, "magnetic_order": "none", "formation_energy_with_spin_orbit_eV_per_atom": -1.005, "band_gap_with_spin_orbit_eV": 0.43, "least_direct_gap_with_spin_orbit_eV": 0.43, "dimensions_of_bonding": 3, "is_polar": true, "nearest_neighbours_Å": {"Mg–Bi": 2.95, "Ba–Bi": 3.44}, "neighbours": {"Ba1": "5 Bi (1 at 3.44, 2 at 3.54 and 2 at 3.58 Å), 4 Mg (2 at 3.64 and 2 at 4.06 Å) and 1 Ba at 4.25 Å [1 more Bi at 4.23 Å]", "Ba2": "5 Bi (1 at 3.50, 2 at 3.54 and 2 at 3.65 Å), 3 Mg (1 at 4.07 and 2 at 4.27 Å) and 1 Ba at 4.25 Å", "Mg": "4 Bi (2 at 2.95, 1 at 3.08 and 1 at 3.15 Å) and 5 Ba (2 at 3.64, 2 at 4.06 and 1 at 4.07 Å)", "Bi1": "2 Mg at 2.95 Å (116° apart) and 4 Ba (1 at 3.44, 1 at 3.50 and 2 at 3.54 Å) [1 more Ba at 4.23 Å]", "Bi2": "2 Mg at 3.08 and 3.15 Å (123° apart) and 6 Ba (2 at 3.54, 2 at 3.58 and 2 at 3.65 Å)"}, "lowest_mixture_of_other_formulas": [{"formula": "Ba3Bi2", "space_group": "I-42d", "share_of_atoms": 0.5, "formation_energy_eV_per_atom": -1.177, "structure_is_by_analogy": true}, {"formula": "BaMg2Bi2", "space_group": "P-3m1", "share_of_atoms": 0.5, "formation_energy_eV_per_atom": -0.792, "structure_is_from": "the Materials Project"}], "energy_above_that_mixture_meV_per_atom": -38}, "structure": {"cell": {"a": 4.996, "b": 18.659, "c": 8.538}, "sites": [["Ba", "4a", 0, 0.0325, 0], ["Ba", "4a", 0, 0.205, 0.3254], ["Mg", "4a", 0, 0.4076, 0.148], ["Bi", "4a", 0, 0.1686, 0.7278], ["Bi", "4a", 0, 0.4372, 0.7929]], "relaxed_in": "r²SCAN+rVV10", "before_relaxation": {"source": "a calculated one from the Open Quantum Materials Database", "space_group": "Cmc2_1", "cell": {"a": 5.038, "b": 18.78, "c": 8.49}, "sites": [["Ba", "4a", 0, 0.0299, 0], ["Ba", "4a", 0, 0.2051, 0.3259], ["Mg", "4a", 0, 0.4072, 0.151], ["Bi", "4a", 0, 0.1683, 0.7326], ["Bi", "4a", 0, 0.4357, 0.792]]}}, "notes_on_the_results": {"notes": ["Another structure of this formula, one built by analogy with a form of Ba₂ZnBi₂, in space group Ibam, lies 3 meV per atom below the crystal, which counts as a tie, and its volume is about 2% smaller.", "No moments survive from a start with parallel spins.", "The band gap is direct, at Γ."]}, "run_times": {"relaxation_and_ground_state": ["The learned potential PET-MAD, first guess at the structure, which DFT may not use (10 atoms): 21 s on 4 vCPUs (Intel Xeon).", "Our DFT code, r²SCAN+rVV10 single point, 2 runs (10 atoms): 17 s (45 k-points) and 20 s (24 k-points, spin-polarised) on 4 vCPUs (AMD EPYC).", "Our DFT code, r²SCAN+rVV10 relaxation, 2 runs (10 atoms): 12 s (48 k-points, 6 steps) and 14 s (144 k-points, 2 steps) on 16 vCPUs (AMD EPYC).", "Our DFT code, r²SCAN+rVV10 single point with band energies (10 atoms, 60 k-points, bands at 102 k-points): 22 s on 16 vCPUs (AMD EPYC).", "Our DFT code, r²SCAN+rVV10 single point with band energies (10 atoms, 60 k-points, bands at 11 k-points): 28 s on 4 vCPUs (AMD EPYC).", "Our DFT code, r²SCAN+rVV10+SOC single point with band energies, 2 runs (10 atoms, 45 k-points): 23 s (bands at 10 k-points) and 27 s (with a search for the band edges over many further k-points) on 16 vCPUs (AMD EPYC).", "Together these used 32 vCPU-minutes."]}}